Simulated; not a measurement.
{"material": "HfO2 with Al on 12.5% of the cation sites and compensating vacancies on 3.12% of the O sites, as a (111) film at -2% biaxial strain", "wanted": "its permittivity, stiffness and piezoelectric constants", "series": ["HfO2 with 2n Al on cation sites and n anion vacancies, in a cell of 32 formula units, as a (111) film at -2% strain: the number n changes", "Fluorite oxides with 4 Al on cation sites and 2 anion vacancies, in a cell of 32 formula units, as a (111) film at -2% strain: the host changes", "HfO2 with 4 Al on cation sites and 2 anion vacancies, in a cell of 32 formula units, as a (111) film: the strain changes", "HfO2 with 4 X on cation sites and 2 anion vacancies, in a cell of 32 formula units, as a (111) film at -2% strain: the element X changes"], "method": "Plane-wave PAW DFT in our DFT code, at 0 K, in a neutral periodic cell of 32 formula units, Hf28Al4O62, with a smooth cutoff centred at 570 eV (510 in HSE06). Structures were searched with the learned potential PET-MAD, and relaxed on the forces of r²SCAN+rVV10. The cations are in one fixed quasi-random arrangement. Vacancies and guest anions are on the lowest sites that a search of each stress-free phase found. The search for the tetragonal phase leans against forms in which Hf and Zr lose their eighth bond, so such a form can lie lower. The film is a bulk cell with no surfaces, whose plane is held at this strain from the same composition's stress-free polar phase (positive is tensile). It can stretch and shear out of that plane. The other phases are clamped to that plane, each in the lowest of the orientations that fit it best. One that wasn't found may last in an orientation that fits less well. Values in r²SCAN, PBEsol and LDA are each relaxed again in that functional, on its own lattice. Gaps are between the last filled and the first empty level on four k-points that include Γ, after a search for lower electronic states, and HSE06's are on the r²SCAN+rVV10 structures. Optical permittivities and Born charges are by perturbation theory, on k-points that our DFT code refines. The ions' harmonic response, the stiffness and the Berry phases are by finite differences on the k-point (¼, ¼, ¼).", "definitions": "Permittivities are relative and at fixed strain, stiffnesses are at fixed field, and piezoelectric constants are the proper ones. All are those of one domain, with no part from moving walls, hopping defects or a change of phase. Axes 1, 2 and 3 are x, y and z, which lie along or near each cell's a, b and c. In the polar phase a is the long axis, and c points along the polarisation as counted from the fluorite structure. The tetragonal phase has a cell like the fluorite's, and its fourfold axis is that of its largest shift, which is usually a. d33f is along the normal of the film, with the plane across it clamped. A mean is a third of the trace. Stiffnesses are the slopes of the stress in the strained state, and C13 is that of σ3. The effective polar frequency is that at which one vibration with all the Born charges' strength would give the ions' part of the permittivity. The shifts are means along axis 3, for a field or a strain along it, and linearity is tested only there. Coordinations are Hoppe's effective ones.", "known_errors": ["Mean errors of r²SCAN+rVV10 against measurements at room temperature, with marks that were set beforehand: monoclinic and polar fluorites' static permittivity, 17% on 4 values (mark 25%); bulk yttria-stabilised zirconia's static permittivity, 21% on 4 values (mark 20%) and 44% on 1 change with doping, which misses; doped tetragonal and cubic films' static permittivity, 41% on 6 values (mark 25%), which misses; yttria-stabilised zirconia's optical permittivity, 9% on 1 value (mark 10%).", "For HfO2 and its alloys alone, the sizes were off by these amounts: static permittivity −31 to +145% (8 values).", "For ZrO2 and its alloys alone, the sizes were off by these amounts: static permittivity −11 to +27% (6 values); optical permittivity +9% (1 value).", "Laboratories differ by up to about half on these permittivities. Stiffnesses, piezoelectric constants, strained films and uncompensated vacancies weren't checked against measurements.", "Against denser k-meshes, in one or two doped cells, the semilocal permittivities, stiffnesses and e33 moved by 0.2% at most, and the shears' e by under 2%, but the one k-point splits tetragonal HfO2's two equal principal values by up to 6%.", "In 16 polar cells VASP, along our DFT code's patterns of shifts, differed on average by 2.9% in the ions' part of ε33, 3.7% in e33 and 0.6% in C33.", "In 3 doped hafnias, the standard deviation between two or three quasi-random arrangements was 0 to 2% in the monoclinic phase's mean static permittivity, 1 to 5% in the polar one's, 18 to 39% in the tetragonal one's and 7 to 43% in e33.", "In 5 doped zirconias, the standard deviation between two or three quasi-random arrangements was 0 to 1% in the monoclinic phase's mean static permittivity, 1 to 10% in the polar one's, 2 to 7% in the tetragonal one's and 3 to 32% in e33."], "doubts": ["Some of these results are doubtful; see the notes after them."], "phases": {"polar orthorhombic (Pca2₁)": {"mean_static_permittivity": {"r²SCAN+rVV10": 22.7, "r²SCAN": 23.0, "PBEsol": 24.0, "LDA": 22.3}, "static_permittivity_normal_to_the_film": {"r²SCAN+rVV10": 25.8, "r²SCAN": 24.6, "PBEsol": 26.8, "LDA": 22.9}, "static_permittivity_11_22_33": {"r²SCAN+rVV10": [17.6, 23.0, 27.6], "r²SCAN": [17.9, 23.9, 27.0], "PBEsol": [18.7, 24.6, 28.7], "LDA": [18.1, 22.8, 25.9]}, "mean_optical_permittivity": {"r²SCAN+rVV10": 4.53, "r²SCAN": 4.49, "PBEsol": 4.92, "LDA": 4.96}, "e33_C_per_m2": {"r²SCAN+rVV10": -3.15, "r²SCAN": -2.05, "PBEsol": -3.09, "LDA": -2.84}, "e31_C_per_m2": {"r²SCAN+rVV10": -2.66, "r²SCAN": -1.37, "PBEsol": -2.52, "LDA": -1.43}, "e32_C_per_m2": {"r²SCAN+rVV10": -2.32, "r²SCAN": -1.33, "PBEsol": -2.21, "LDA": -1.55}, "e15_C_per_m2": {"r²SCAN+rVV10": -0.1, "r²SCAN": 0.07, "PBEsol": -0.03, "LDA": 0.07}, "e24_C_per_m2": {"r²SCAN+rVV10": 0.61, "r²SCAN": 0.87, "PBEsol": 0.66, "LDA": 0.72}, "d33f_pm_per_V": {"r²SCAN+rVV10": -9.98, "r²SCAN": -4.83, "PBEsol": -8.62, "LDA": -3.14}, "C11_C22_C33_GPa": {"r²SCAN+rVV10": [265, 358, 345], "r²SCAN": [307, 382, 382], "PBEsol": [254, 343, 327], "LDA": [342, 389, 357]}, "C23_C13_C12_GPa": {"r²SCAN+rVV10": [102, 55, 97], "r²SCAN": [137, 97, 137], "PBEsol": [98, 55, 95], "LDA": [130, 104, 150]}, "C44_C55_C66_GPa": {"r²SCAN+rVV10": [80, 49, 105], "r²SCAN": [77, 40, 95], "PBEsol": [73, 44, 99], "LDA": [77, 47, 110]}, "gap_eV": {"r²SCAN+rVV10": 4.21, "r²SCAN": 4.37, "PBEsol": 3.7, "LDA": 3.6, "HSE06": 5.37}, "lattice_constants_A": {"r²SCAN+rVV10": [5.194, 4.936, 4.985], "r²SCAN": [5.228, 4.947, 5.012], "PBEsol": [5.19, 4.939, 4.985], "LDA": [5.133, 4.898, 4.936]}, "what_explains_them_in_r²SCAN+rVV10": {"angles_deg": [88.6, 88.8, 88.7], "volume_per_cation_site_A3": 31.93, "density_g_per_cm3": 9.909, "by_element": {"Al": {"coordination": 4.9, "bond_A": 1.881, "bader_charge_e": 2.59, "mean_born_charge_e": 3.31, "shift_against_O_pm_per_MV_per_cm": 0.75, "shift_against_O_pm_per_percent_of_strain": -1.98}, "Hf": {"coordination": 6.4, "bond_A": 2.104, "bader_charge_e": 2.72, "mean_born_charge_e": 5.1, "shift_against_O_pm_per_MV_per_cm": 1.04, "shift_against_O_pm_per_percent_of_strain": -1.99}, "O": {"coordination": 3.2, "bond_A": 2.071, "bader_charge_e": -1.39, "mean_born_charge_e": -2.52}}, "mean_stress_in_the_plane_GPa": -7.8, "anions'_mean_polar_shift_A": 0.222, "vacancies'_and_guest_anions'_sites": [{"what": "anion vacancy", "bonded_sites": ["Al", "Hf", "Hf", "Hf"], "nearest_dopant_A": 2.1, "nearest_vacancy_A": 5.9}, {"what": "anion vacancy", "bonded_sites": ["Al", "Al", "Hf", "Hf"], "nearest_dopant_A": 2.1, "nearest_vacancy_A": 5.9}], "effective_polar_frequency_per_cm": 292, "ions'_part_of_the_permittivity_33": {"linear": 23.0, "between fields of ±1 MV/cm": 23.5}, "with_the_ions_clamped": {"e33_C_per_m2": 0.52, "C33_GPa": 478}, "ions'_part_of_e33_C_per_m2": {"linear": -3.67, "between strains of ±0.5%": -3.77}}}, "tetragonal (P4₂/nmc)": {"orientation": "It has its fourfold axis at about 55° to the film's normal.", "mean_static_permittivity": {"r²SCAN+rVV10": 23.1, "r²SCAN": 24.3, "PBEsol": 24.6, "LDA": 23.6}, "static_permittivity_normal_to_the_film": {"r²SCAN+rVV10": 24.3, "r²SCAN": 25.0, "PBEsol": 25.9, "LDA": 25.2}, "static_permittivity's_principal_values": {"r²SCAN+rVV10": [17.6, 24.5, 27.2], "r²SCAN": [17.9, 25.4, 29.6], "PBEsol": [18.8, 26.3, 28.8], "LDA": [18.2, 25.5, 27.3]}, "mean_optical_permittivity": {"r²SCAN+rVV10": 4.48, "r²SCAN": 4.46, "PBEsol": 4.86, "LDA": 4.88}, "gap_eV": {"r²SCAN+rVV10": 4.68, "r²SCAN": 4.72, "PBEsol": 4.14, "LDA": 4.11, "HSE06": 5.87}, "lattice_constants_A": {"r²SCAN+rVV10": [5.05, 5.009, 5.133], "r²SCAN": [5.064, 5.021, 5.154], "PBEsol": [5.049, 5.012, 5.131], "LDA": [5.005, 4.971, 5.076]}, "share_of_Hf_and_Zr_with_eight_bonds_of_those_that_vacancies_allow": {"r²SCAN+rVV10": 0.43, "r²SCAN": 0.43, "PBEsol": 0.43, "LDA": 0.43}, "what_explains_them_in_r²SCAN+rVV10": {"angles_deg": [86.2, 88.8, 89.6], "volume_per_cation_site_A3": 32.38, "density_g_per_cm3": 9.773, "by_element": {"Al": {"coordination": 4.4, "bond_A": 1.813, "bader_charge_e": 2.58, "mean_born_charge_e": 3.13, "shift_against_O_pm_per_MV_per_cm": 0.49}, "Hf": {"coordination": 6.6, "bond_A": 2.12, "bader_charge_e": 2.73, "mean_born_charge_e": 5.1, "shift_against_O_pm_per_MV_per_cm": 0.56}, "O": {"coordination": 3.1, "bond_A": 2.071, "bader_charge_e": -1.4, "mean_born_charge_e": -2.51}}, "mean_stress_in_the_plane_GPa": -4.2, "anions'_mean_tetragonal_shift_along_a_b_c_A": [0.02, 0.05, 0.3], "vacancies'_and_guest_anions'_sites": [{"what": "anion vacancy", "bonded_sites": ["Al", "Hf", "Hf", "Hf"], "nearest_dopant_A": 2.1, "nearest_vacancy_A": 5.8}, {"what": "anion vacancy", "bonded_sites": ["Al", "Al", "Hf", "Hf"], "nearest_dopant_A": 2.0, "nearest_vacancy_A": 5.8}], "effective_polar_frequency_per_cm": 284, "ions'_part_of_the_permittivity_33": {"linear": 13.9, "between fields of ±1 MV/cm": 13.9}}}, "monoclinic (P2₁/c)": {"orientation": "It has its long axis (when stress-free) at about 55° to the film's normal, its twofold axis at about 55° to the film's normal and the normal within its acute angle.", "mean_static_permittivity": {"r²SCAN+rVV10": 18.4, "r²SCAN": 18.8, "PBEsol": 19.3, "LDA": 18.4}, "static_permittivity_normal_to_the_film": {"r²SCAN+rVV10": 17.9, "r²SCAN": 18.3, "PBEsol": 18.9, "LDA": 18.1}, "static_permittivity's_principal_values": {"r²SCAN+rVV10": [13.9, 18.7, 22.7], "r²SCAN": [14.0, 19.2, 23.3], "PBEsol": [14.5, 19.6, 23.8], "LDA": [14.2, 18.7, 22.5]}, "mean_optical_permittivity": {"r²SCAN+rVV10": 4.37, "r²SCAN": 4.35, "PBEsol": 4.74, "LDA": 4.77}, "gap_eV": {"r²SCAN+rVV10": 4.23, "r²SCAN": 4.29, "PBEsol": 3.73, "LDA": 3.69, "HSE06": 5.34}, "lattice_constants_A": {"r²SCAN+rVV10": [5.015, 5.304, 5.086], "r²SCAN": [5.029, 5.323, 5.1], "PBEsol": [5.017, 5.304, 5.085], "LDA": [4.977, 5.247, 5.04]}, "what_explains_them_in_r²SCAN+rVV10": {"angles_deg": [83.6, 89.7, 86.7], "volume_per_cation_site_A3": 33.55, "density_g_per_cm3": 9.43, "by_element": {"Al": {"coordination": 4.8, "bond_A": 1.863, "bader_charge_e": 2.59, "mean_born_charge_e": 3.28, "shift_against_O_pm_per_MV_per_cm": 0.69}, "Hf": {"coordination": 6.3, "bond_A": 2.102, "bader_charge_e": 2.72, "mean_born_charge_e": 5.07, "shift_against_O_pm_per_MV_per_cm": 0.71}, "O": {"coordination": 3.1, "bond_A": 2.067, "bader_charge_e": -1.39, "mean_born_charge_e": -2.5}}, "mean_stress_in_the_plane_GPa": -2.6, "vacancies'_and_guest_anions'_sites": [{"what": "anion vacancy", "bonded_sites": ["Al", "Al", "Hf", "Hf"], "nearest_dopant_A": 2.2, "nearest_vacancy_A": 2.9}, {"what": "anion vacancy", "bonded_sites": ["Al", "Hf", "Hf"], "nearest_dopant_A": 2.1, "nearest_vacancy_A": 2.9}], "effective_polar_frequency_per_cm": 327, "ions'_part_of_the_permittivity_33": {"linear": 17.5, "between fields of ±1 MV/cm": 17.5}}}}, "changes": {"from": "HfO2 with Al on 12.5% of the cation sites and compensating vacancies on 3.12% of the O sites, as a (111) film at 0% biaxial strain", "the polar phase's static permittivity normal to the film": {"r²SCAN+rVV10": -0.1, "r²SCAN": -1.6, "PBEsol": -0.6, "LDA": -0.9, "methods_agree_on_the_sign": "too close to tell"}, "the polar phase's e33, in C/m²": {"r²SCAN+rVV10": -0.68, "r²SCAN": 0.51, "PBEsol": -0.72, "LDA": -0.75, "methods_agree_on_the_sign": "no"}, "the polar phase's d33 with its plane clamped, in pm/V": {"r²SCAN+rVV10": -4.53, "r²SCAN": -2.09, "PBEsol": -2.96, "LDA": -0.91, "methods_agree_on_the_sign": "yes"}, "the tetragonal phase's static permittivity normal to the film, with its fourfold axis at about 55° to the film's normal": {"r²SCAN+rVV10": 1.1, "r²SCAN": 1.0, "PBEsol": 1.3, "LDA": 1.8, "methods_agree_on_the_sign": "yes", "note": "In at least one method the other case's tetragonal cell is far from its pure phase."}, "the monoclinic phase's static permittivity normal to the film, with its long axis (when stress-free) at about 55° to the film's normal, its twofold axis at about 55° to the film's normal and the normal within its acute angle": {"r²SCAN+rVV10": 0.3, "r²SCAN": 0.3, "PBEsol": 0.2, "LDA": 0.4, "methods_agree_on_the_sign": "too close to tell"}}, "r²SCAN+rVV10_structure_of_the_polar_phase": {"cell_A": [[10.387, 0.124, 0.116], [0.101, 9.871, 0.116], [0.101, 0.124, 9.969]], "fractional_positions": {"Al": "0.9881 0.0197 0.9750; 0.7872 0.4925 0.7329; 0.4432 0.5154 0.4993; 0.5157 0.2371 0.2376", "Hf": "0.9831 0.9962 0.5046; 0.0159 0.7649 0.7632; 0.0268 0.7571 0.2573; 0.9843 0.4926 0.9961; 0.9907 0.5012 0.5013; 0.0170 0.2614 0.7512; 0.0131 0.2549 0.2517; 0.7621 0.9799 0.7562; 0.7451 0.0134 0.2477; 0.7236 0.7303 0.9732; 0.7330 0.7511 0.4935; 0.7695 0.4925 0.2441; 0.7398 0.2500 0.0036; 0.7403 0.2573 0.5179; 0.4960 0.9876 0.9930; 0.4869 0.0014 0.5004; 0.5112 0.7362 0.7361; 0.5191 0.7547 0.2514; 0.4779 0.4785 0.0173; 0.5200 0.2677 0.7570; 0.2684 0.9927 0.7588; 0.2711 0.9931 0.2482; 0.2337 0.7622 0.0049; 0.2329 0.7711 0.5082; 0.2673 0.4902 0.7570; 0.2666 0.4840 0.2574; 0.2312 0.2531 0.0061; 0.2395 0.2598 0.4984", "O": "0.8670 0.8568 0.8961; 0.8841 0.8527 0.6257; 0.8607 0.8543 0.3480; 0.9258 0.5934 0.8199; 0.8191 0.5903 0.5732; 0.9343 0.5894 0.3196; 0.8236 0.5945 0.0782; 0.8572 0.3611 0.8705; 0.8976 0.3624 0.6239; 0.8542 0.3609 0.3775; 0.8822 0.3491 0.1208; 0.9305 0.0920 0.8195; 0.8178 0.0911 0.5864; 0.9146 0.0991 0.3325; 0.8394 0.0660 0.0735; 0.6096 0.8707 0.8627; 0.6362 0.8858 0.6183; 0.6122 0.8979 0.3675; 0.6579 0.8727 0.1174; 0.6809 0.6286 0.8067; 0.5589 0.6416 0.5581; 0.6789 0.6467 0.3270; 0.5679 0.6437 0.0759; 0.6050 0.3680 0.9110; 0.6631 0.3839 0.6555; 0.6223 0.3807 0.1681; 0.6763 0.1355 0.8483; 0.5717 0.1587 0.5860; 0.6632 0.1815 0.3405; 0.5894 0.1301 0.1061; 0.3658 0.8511 0.8761; 0.3848 0.8594 0.6243; 0.3669 0.8581 0.3751; 0.3944 0.8531 0.1230; 0.4294 0.5839 0.8360; 0.3142 0.6030 0.5833; 0.4292 0.5915 0.3278; 0.3106 0.5859 0.0807; 0.3623 0.3510 0.8838; 0.4023 0.3779 0.6317; 0.3761 0.3693 0.3933; 0.3836 0.3345 0.1421; 0.4356 0.0901 0.8231; 0.3199 0.0954 0.5783; 0.4275 0.1037 0.3246; 0.3262 0.0844 0.0660; 0.1105 0.9075 0.8906; 0.1328 0.9018 0.6361; 0.1150 0.8999 0.3819; 0.1379 0.8889 0.1373; 0.1807 0.6639 0.8284; 0.0663 0.6666 0.5785; 0.1797 0.6558 0.3345; 0.0569 0.6671 0.0716; 0.1146 0.3960 0.8744; 0.1450 0.3951 0.6242; 0.1134 0.3904 0.3745; 0.1308 0.3948 0.1262; 0.1846 0.1639 0.8221; 0.0662 0.1613 0.5688; 0.1811 0.1606 0.3190; 0.0668 0.1509 0.0683"}}, "notes_on_the_results": {"doubts": ["Of two searches for the stress-free polar phase, before any neutral vacancy was added, the less distorted cell was kept, which lay 17% of the way to another phase or variant. The other, at 26%, was 27 meV per formula unit lower in r²SCAN+rVV10.", "In every method the tetragonal cell has distorted with the cell's own period, and only 43% of the Hf and Zr that could have eight bonds keep them. That can halve its permittivity."]}, "run_times": ["one phase's search with PET-MAD, and its r²SCAN+rVV10 relaxations in our DFT code, 3 runs (94 atoms): 1,580 to 2,860 s each on 4 vCPUs (AMD EPYC).", "one phase's search with PET-MAD, and its r²SCAN+rVV10 relaxations in our DFT code, 3 runs (94 atoms): 2,446 to 3,570 s each on 8 vCPUs (AMD EPYC).", "one phase's r²SCAN+rVV10 relaxations in our DFT code as a clamped film, with starts and steps from PET-MAD, 3 runs (94 atoms): 219 to 661 s each on 8 vCPUs (AMD EPYC, Intel Xeon).", "r²SCAN+rVV10 relaxations and responses to fields and strains, for 3 phases, in our DFT code (94 atoms): 3,459 s on 16 vCPUs (Intel Xeon).", "the phases relaxed again in r²SCAN, in our DFT code, with steps from PET-MAD (94 atoms): 349 s on 8 vCPUs (AMD EPYC).", "r²SCAN relaxations and responses to fields and strains, for 3 phases, in our DFT code (94 atoms): 1,680 s on 16 vCPUs (AMD EPYC).", "the phases relaxed again in PBEsol, in our DFT code, with steps from PET-MAD (94 atoms): 246 s on 8 vCPUs (Intel Xeon).", "PBEsol relaxations and responses to fields and strains, for 3 phases, in our DFT code (94 atoms): 2,195 s on 16 vCPUs (Intel Xeon).", "the phases relaxed again in LDA, in our DFT code, with steps from PET-MAD (94 atoms): 340 s on 8 vCPUs (Intel Xeon).", "LDA relaxations and responses to fields and strains, for 3 phases, in our DFT code (94 atoms): 2,090 s on 16 vCPUs (AMD EPYC).", "HSE06 single points in our DFT code, with a search for lower electronic states (94 atoms): 30 s on one H100."]}